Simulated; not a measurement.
{"formula": "La2IrPdGe4", "space_group": "Amm2", "property": "optical response and colour of a metal", "method": {"name": "r²SCAN", "program": "dft", "known_error": "In our tests on 21 metals, its reflectance near 633 nm missed the measured one by 4 percentage points in the median, but by 19 to 28 in copper, TiN and AuAl₂, and in an earlier test by 38 in VN."}, "notes": ["The spectrum is that of independent particles, without local fields or spin–orbit coupling. The free electrons' damping isn't calculated, but taken as 0.1 eV. The transitions between bands are smeared by 0.1 eV, and their lifetimes, which would smooth peaks and dips, are left out.", "A reflectance is a flat surface's at normal incidence, and the colour is that of its mirror reflection in daylight. They and ε are means over polarisations. The film is free-standing and has that mean ε, and the sunlight is AM1.5G. The sphere is far smaller than the wavelength, and a value for a range is a mean over photon energy.", "r²SCAN misplaces the f levels of La, so the transitions from or to them are unreliable.", "The lowest plasmon is taken as the first energy at which ε₁ rises through zero with an ε₂ under 2, or under 5 if that zero is sharp. The strongest peak of energy loss can lie far higher. Over 8 eV ε₁ often grazes zero, so the plasmon can be many eV wide, and another zero could have counted. Its energy hasn't been tested against measurement."], "structure": {"cell": {"a": 4.412, "b": 4.406, "c": 17.276}, "sites": [["La", "2a", 0, 0, 0], ["La", "2b", 0.5, 0, 0.2179], ["Ir", "2a", 0, 0, 0.7905], ["Pd", "2b", 0.5, 0, 0.431], ["Ge", "2a", 0, 0, 0.3594], ["Ge", "2a", 0, 0, 0.6505], ["Ge", "2b", 0.5, 0, 0.5739], ["Ge", "2b", 0.5, 0, 0.858]], "relaxed_in": "r²SCAN", "starting_structure": "a calculated one from the Open Quantum Materials Database"}, "values": {"unscreened_plasma_energy_of_free_electrons_eV": 4.3, "least_unscreened_plasma_energy_over_polarisations_eV": 2.3, "polarisation_of_plasmon_and_onset": "along a", "lowest_plasmon_eV": 13.23, "interband_onset_eV": null, "reflectance_percent": {"450 nm": 42, "550 nm": 45, "633 nm": 48, "650 nm": 49}, "permittivity_at_633_nm": {"ε1": 0.05, "ε2": 14}, "interband_ε2": {"0.5 eV": 41, "0.75 eV": 38, "1 eV": 26, "1.25 eV": 20, "1.5 eV": 16, "2 eV": 13, "3 eV": 11, "5 eV": 9.5}, "colour_CIELAB": {"L*": 73, "a*": 0, "b*": 2, "C*": 2}, "sunlight_absorbed_by_an_opaque_piece_percent": 45, "daylight_through_a_10_nm_film_percent": 32, "width_of_hyperbolic_range_eV": 0.0, "absorption_of_a_small_sphere_in_water_um2_per_um3": {"400 to 700 nm": 18, "700 to 1350 nm": 7.2}, "mean_interband_ε2_from_800_to_2500_nm": 27}, "ground_state": {"method": "r²SCAN", "program": "dft", "energy_above_hull_meV_per_atom": 2, "magnetic_order": "none"}, "notes_on_the_results": {"notes": ["The free electrons' plasma energy is 4.30 eV (5.0 along a, 5.0 along b and 2.3 along c). The plasmon is given for light polarised along a, where the crystal conducts best. That polarisation's ε₁ first rises through zero at 3.18 eV, but with an ε₂ of 9.9 that is too damped to count as a plasmon. The lowest zero that is sharp, or has little loss, is the plasmon at 13.23 eV.", "For light polarised along a, the ε₂ of the transitions between bands is already over 1 at 0.3 eV, the lowest energy that is looked at, so no onset is given. A clear window, in which it stays under 1 just above the plasmon, is looked for only where the plasmon lies under 5 eV.", "At 633 nm, by axis, ε is −3.7 + 13i along a, 1.2 + 11i along b and 2.6 + 17i along c. Depending on the polarisation, it reflects 53% along a, 41% along b and 49% along c, a contrast of 12 points.", "The absorption of a small sphere of it in water has no strong, clear peak between 0.5 and 5 eV, but rises to 48 μm² per μm³ by 5 eV. The sphere's plasmon needs ε₁ near −3.5 and a small ε₂.", "From 0.32 eV to 3.17 eV, ε₁ is negative for one polarisation and positive for another, and that is the widest of several such stretches. But to count as hyperbolic it has to be larger in size than ε₂ in both, and no such range is 0.05 eV wide. Within that stretch it comes nearest at 1.52 eV, where ε is −8.7 + 18i along a, −0.28 + 11i along b and 6.6 + 20i along c."]}, "run_times": {"this_property": ["r²SCAN single point with independent-particle optics (8 atoms, 384 k-points, 192-point k-mesh for the optics, 141 bands, k·p interpolation between the k-points): 2.1 min on 4 vCPUs (AMD EPYC)."]}}